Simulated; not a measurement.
{"formula": "CrV2S6", "space_group": "P2/c", "property": "phonon spectrum", "method": {"name": "harmonic phonons by finite displacements in r²SCAN+rVV10", "program": "Our DFT code for the forces and phonopy 4.13 for the interpolation, with our own scripts for the force constants and sums", "known_error": "In our tests of r²SCAN, 11 of 136 crystals with a measured structure had an imaginary mode, and in 7 crystals whose lowest mode was at 20i to 73i cm⁻¹, VASP's lay within 9 cm⁻¹ of it."}, "notes": ["The force constants are from frozen waves at 8 distinct wavevectors, on a superlattice that is at least 6 Å across. The softest waves were calculated again with more k-points.", "The band gap in r²SCAN+rVV10 is too small for Born charges, so the LO–TO splitting is left out near Γ, and the top of each band of modes may be too low. So may the highest frequency, and any gap between the bands may be too wide or not be real.", "The zone's boundary is listed only where a wave doubles the cell.", "The dispersion's lines are in the reciprocal axes of the conventional cell, and run from Γ up to the wave that doubles the primitive cell. A point with * is interpolated, which is least sure for the lowest branches, and can make a real mode imaginary. On a superlattice under 10 Å across, a low mode with * can be off by half or more, as one was in our test of HfVGe. Without the LO–TO splitting, its longitudinal modes may be too low at ζ = 0, and any interpolated point is less sure.", "A negative frequency is an imaginary one.", "Wavevectors q are in the reciprocal axes of the conventional cell.", "The remaining notes are on the crystal's structure and ground state.", "r²SCAN+rVV10 can choose the wrong magnetic order, or give one to a crystal that really has none."], "caution": "Some of these results are doubtful; see the notes after them.", "values": {"has_imaginary_modes": null, "highest_frequency_cm-1": 450, "optical_frequencies_at_gamma_cm-1": [51, 54, 56, 74, 96, 96, 107, 113, 121, 132, 146, 147, 151, 154, 167, 185, 189, 197, 205, 208, 211, 237, 246, 256, 260, 264, 266, 272, 277, 282, 293, 302, 303, 306, 307, 314, 316, 323, 325, 352, 358, 366, 373, 378, 383, 385, 401, 434, 438, 438, 441], "frequencies_at_zone_boundary_cm-1": {"q = (0, 1/2, 0)": [-9, 44, 101, 113, 122, 129, 135, 140, 141, 146, 158, 167, 172, 180, 192, 193, 225, 227, 228, 228, 234, 236, 244, 247, 253, 258, 266, 270, 271, 272, 275, 279, 285, 285, 290, 295, 298, 306, 314, 319, 322, 328, 349, 357, 359, 365, 370, 372, 376, 380, 401, 406, 415, 418], "q = (1/2, 0, 0)": [26, 28, 56, 57, 57, 65, 73, 96, 97, 102, 113, 120, 130, 146, 147, 148, 158, 164, 189, 193, 197, 203, 210, 213, 235, 244, 258, 260, 261, 267, 273, 279, 283, 290, 302, 303, 306, 307, 313, 315, 322, 323, 355, 355, 372, 372, 373, 379, 382, 396, 436, 439, 441, 450], "q = (0, 0, 1/2)": [26, 26, 38, 38, 57, 57, 78, 78, 94, 94, 122, 122, 140, 140, 150, 150, 161, 161, 188, 188, 200, 200, 212, 212, 241, 241, 256, 256, 265, 265, 279, 279, 286, 286, 301, 301, 307, 307, 319, 319, 322, 322, 354, 354, 374, 374, 376, 376, 395, 395, 435, 435, 441, 441], "q = (0, 1/2, 1/2)": [27, 27, 108, 108, 124, 124, 137, 137, 145, 145, 164, 164, 173, 173, 193, 193, 226, 226, 227, 227, 235, 235, 247, 247, 256, 256, 267, 267, 275, 275, 276, 276, 283, 283, 292, 292, 304, 304, 314, 314, 326, 326, 353, 353, 362, 362, 372, 372, 378, 378, 404, 404, 417, 417], "q = (1/2, 1/2, 0)": [31, 44, 104, 116, 119, 126, 133, 143, 143, 147, 159, 166, 169, 181, 190, 191, 224, 227, 227, 228, 234, 237, 242, 244, 251, 259, 269, 271, 271, 272, 274, 279, 286, 286, 290, 296, 300, 306, 314, 320, 322, 327, 351, 356, 358, 365, 374, 375, 380, 380, 397, 402, 413, 416], "q = (1/2, 1/2, 1/2)": [37, 37, 112, 112, 123, 123, 137, 137, 146, 146, 164, 164, 174, 174, 191, 191, 225, 225, 227, 227, 236, 236, 244, 244, 255, 255, 269, 269, 274, 274, 277, 277, 285, 285, 292, 292, 304, 304, 314, 314, 326, 326, 353, 353, 362, 362, 376, 376, 380, 380, 399, 399, 415, 415], "q = (1/2, 0, 1/2)": [44, 44, 56, 56, 62, 62, 74, 74, 91, 91, 124, 124, 139, 139, 152, 152, 159, 159, 192, 192, 199, 199, 213, 213, 239, 239, 257, 257, 265, 265, 282, 282, 284, 284, 301, 301, 307, 307, 318, 318, 320, 320, 355, 355, 370, 370, 375, 375, 390, 390, 436, 436, 447, 447]}, "dispersion_cm-1": {"(ζ, 0, 0)": {"ζ = 0": [0, 0, 0, 51, 54, 56, 74, 96, 96, 107, 113, 121, 132, 146, 147, 151, 154, 167, 185, 189, 197, 205, 208, 211, 237, 246, 256, 260, 264, 266, 272, 277, 282, 293, 301, 303, 306, 307, 314, 316, 323, 325, 352, 358, 366, 373, 378, 383, 385, 401, 434, 438, 438, 441], "ζ = 1/4*": [27, 35, 43, 56, 57, 61, 72, 80, 93, 93, 123, 124, 139, 140, 150, 151, 158, 162, 189, 190, 199, 199, 211, 211, 240, 241, 256, 256, 264, 265, 280, 281, 284, 286, 300, 301, 307, 307, 318, 318, 320, 321, 354, 356, 369, 371, 376, 377, 393, 393, 435, 436, 441, 446], "ζ = 1/2": [26, 28, 56, 57, 57, 65, 73, 96, 97, 102, 113, 120, 130, 146, 147, 148, 158, 164, 189, 193, 197, 203, 210, 213, 235, 244, 258, 260, 261, 267, 273, 279, 283, 290, 302, 303, 306, 307, 313, 315, 322, 323, 355, 355, 372, 372, 373, 379, 382, 396, 436, 439, 441, 450]}, "(0, ζ, 0)": {"ζ = 0": [0, 0, 0, 51, 54, 56, 74, 96, 96, 107, 113, 121, 132, 146, 147, 151, 154, 167, 185, 189, 197, 205, 208, 211, 237, 246, 256, 260, 264, 266, 272, 277, 282, 293, 301, 303, 306, 307, 314, 316, 323, 325, 352, 358, 366, 373, 378, 383, 385, 401, 434, 438, 438, 441], "ζ = 1/4*": [44, 62, 75, 96, 105, 111, 116, 123, 134, 136, 140, 142, 160, 168, 175, 179, 191, 194, 203, 216, 217, 222, 226, 226, 245, 246, 253, 262, 266, 271, 272, 280, 283, 285, 297, 301, 303, 305, 315, 317, 318, 322, 361, 362, 364, 365, 383, 387, 394, 398, 402, 411, 412, 416], "ζ = 1/2": [-9, 44, 101, 113, 122, 129, 135, 140, 141, 146, 158, 167, 172, 180, 192, 193, 225, 227, 228, 228, 234, 236, 244, 247, 253, 258, 266, 270, 271, 272, 275, 279, 285, 285, 290, 295, 298, 306, 314, 319, 322, 328, 349, 357, 359, 365, 370, 372, 376, 380, 401, 406, 415, 418]}, "(0, 0, ζ)": {"ζ = 0": [0, 0, 0, 51, 54, 56, 74, 96, 96, 107, 113, 121, 132, 146, 147, 151, 154, 167, 185, 189, 197, 205, 208, 211, 237, 246, 256, 260, 264, 266, 272, 277, 282, 293, 301, 303, 306, 307, 314, 316, 323, 325, 352, 358, 366, 373, 378, 383, 385, 401, 434, 438, 438, 441], "ζ = 1/4*": [13, 20, 30, 39, 51, 67, 76, 81, 98, 100, 119, 122, 134, 144, 148, 151, 156, 165, 187, 189, 198, 203, 210, 212, 238, 245, 256, 258, 264, 266, 275, 278, 283, 290, 301, 303, 307, 308, 314, 319, 322, 324, 353, 356, 369, 373, 377, 379, 390, 399, 434, 436, 440, 441], "ζ = 1/2": [26, 26, 38, 38, 57, 57, 78, 78, 94, 94, 122, 122, 140, 140, 150, 150, 161, 161, 188, 188, 200, 200, 212, 212, 241, 241, 256, 256, 265, 265, 279, 279, 286, 286, 301, 301, 307, 307, 319, 319, 322, 322, 354, 354, 374, 374, 376, 376, 395, 395, 435, 435, 441, 441]}}, "density_of_states": {"bin_width_cm-1": 25, "percent_of_modes": [0, 2, 3, 3, 6, 7, 6, 5, 7, 7, 9, 9, 12, 0, 8, 7, 4, 2], "percent_imaginary": "<0.1"}, "mean_frequency_cm-1": null, "zero_point_energy_meV_per_atom": null, "vibrational_entropy_J_per_K_mol_atoms": null, "isochoric_heat_capacity_J_per_K_mol_atoms": null}, "structure": {"cell": {"a": 7.074, "b": 3.262, "c": 15.059, "beta": 109.26}, "sites": [["Cr", "2e", 0, 0.2451, 0.25], ["V", "4g", 0.3294, 0.3303, 0.912], ["S", "4g", 0.0884, 0.2416, 0.4157], ["S", "4g", 0.2441, 0.2571, 0.7524], ["S", "4g", 0.4243, 0.2343, 0.0801]], "relaxed_in": "r²SCAN+rVV10", "starting_structure": "a calculated one from the Alexandria database"}, "ground_state": {"method": "r²SCAN+rVV10", "program": "our DFT code", "energy_above_hull_meV_per_atom": 61, "magnetic_order": "antiferromagnetic"}, "notes_on_the_results": {"notes": ["With so small a gap the electrons are smeared by 0.15 eV, as a metal's are, which can put some of them across it.", "It isn't settled whether any mode is imaginary. The lowest calculated mode is 9i cm⁻¹ at q = (0, 1/2, 0). That mode's stiffness is within the calculation's noise of zero. It has 79% of its kinetic energy on V and 16% on S, and moves the atoms mostly along a. V moves furthest.", "The sums over the modes don't count as values, since they need every mode to be real, which is in doubt. With every imaginary mode taken as a real one of the same size, the sums over the zone give a mean frequency of 248 cm⁻¹, a zero-point energy of 46.2 meV per atom, and at 298 K an entropy of 25.2 and a heat capacity of 21.8 J/(K·mol of atoms). The lowest gap in the spectrum runs from 328 to 349 cm⁻¹.", "The forces are those of its calculated antiferromagnetic order at 0 K.", "The remaining notes are on the crystal's structure and ground state.", "The crystal's relaxation began in space group C2/m with 9 atoms in the primitive cell, and didn't keep that symmetry.", "The pattern of the opposed spins is in doubt, since the order that was lowest in rougher runs seems to lack a change of structure by which the ground state gained.", "Against the structure on which the magnetic orders were first compared, the lowest one's relaxation strains the crystal by up to 1.7% and shifts atoms by up to 0.27 Å.", "Calculated moments can open a gap as narrow as this crystal's in one that is really a metal, as r²SCAN's do in TaSe₂, though a real gap may also be wider."]}, "run_times": {"this_property": ["Our DFT code, r²SCAN+rVV10 single point, 170 runs (spin-polarised): from 36 s (36 atoms, 64 k-points) to 11 min (72 atoms, 80 k-points) on 16 vCPUs, summing to 6.1 h.", "phonopy, phonon spectrum and thermal properties from given force constants (18 atoms): 2 s on 4 vCPUs (Intel Xeon).", "phonopy, phonon density of states from given force constants (18 atoms): 2 s on 4 vCPUs (Intel Xeon).", "phonopy, phonon dispersion from given force constants (18 atoms): 1 s on 4 vCPUs (Intel Xeon).", "Together these used 98 vCPU-hours."]}}